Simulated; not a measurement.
{"material": "amorphous Si₇₀Ge₃₀ oxide", "family": "silicate glasses and oxynitrides", "design": {"base": "Si", "second": "Ge", "second_percent": 30, "third": null, "third_percent": 0, "fourth": null, "fourth_percent": 0, "nitrogen": 0}, "nominal_atomic_percent": {"Ge": 10.0, "O": 66.67, "Si": 23.33}, "method": "One cell of this glass, which learned potentials quenched from the melt and DFT then relaxed. One cell's values scatter about the glass's. Springs kept the hot anions from pairing. So fast a quench leaves more disorder than a real glass has, and the composition may really crystallise or unmix. VASP then calculated the cells in r²SCAN+rVV10 at one k-point, without spin. A learned potential proposes how the ions follow a strain or a field, and directions in which it slides are pinned. That can leave one cell's modulus a fifth too high. The moduli are Voigt's averages, an upper bound. Neighbours are counted within 1.32 times the cation's usual distance to its three nearest anions, and their means are over the cations. The mean bond length averages each kind of bond's median. The formation energy is from the elements' crystals and molecules, with no correction. The electrons' responses are plain r²SCAN's. The spectrum is of independent electrons on a finer mesh, with the empty bands raised by HSE06's shift. Tauc's line is fitted where α is 30,000 to 100,000 per cm, and no gap is given where it ends well below the cells' lowest transitions. The index is at 633 nm, from ε∞ in a finite field, with that spectrum's dispersion.", "check_against_measurements": {"summary": "Against measurements on dense films and bulk glasses of oxides and oxynitrides, this method's mean error, and its root-mean-square error in a change, were: density 1% low and 5% (45 cases); Young's modulus 18% low and 21% (29 cases); index 1% high and 3% (34 cases); dielectric constant κ 3% low and 37% (76 cases); Tauc gap 13% low and 23% (31 cases, and 1 with no value). Over amorphous materials of all sorts, they were 1% high and 2% for 50 bond lengths, and 1% high and 13% for 53 coordination numbers. No formation energy or thermal conductivity was compared.", "properties": {"density": {"bar": "met", "least_change_taken_as_resolved": "12%"}, "Young's modulus": {"bar": "missed, with an error in a change of 21% (23% among films), against a bar of 11% and 64% for predicting no change", "least_change_taken_as_resolved": "26%"}, "refractive index": {"bar": "missed, with an error in a change of 4.1% among films, against a bar of 3.5% and 19% for predicting no change", "least_change_taken_as_resolved": "7%"}, "dielectric constant κ": {"bar": "missed, with an error in a change of 37% (45% among films), against a bar of 15% and 90% for predicting no change", "least_change_taken_as_resolved": "57%"}, "Tauc gap": {"bar": "missed, with an error in a change of 23%, against a bar of 9% and 39% for predicting no change", "least_change_taken_as_resolved": "26%"}, "mean bond length": {"bar": "missed, with an error in a change of 2.7% among films, against a bar of 2% and 22% for predicting no change", "least_change_taken_as_resolved": "4%"}, "mean coordination number": {"bar": "missed, with an error in a change of 13% (15% among films), against a bar of 10% and 69% for predicting no change", "least_change_taken_as_resolved": "17%"}}}, "atoms_in_the_cell": {"Ge": 10, "O": 66, "Si": 23}, "density_g_per_cm3": 2.718, "youngs_modulus_gpa": 62.121, "mean_coordination": 4.03, "mean_bond_length_angstrom": 1.661, "formation_energy_ev_per_atom": -2.594, "bulk_modulus_gpa": 34.197, "shear_modulus_gpa": 25.943, "failures": [], "structure_from_the_learned_potential": {"cubic_cell_side_angstrom": 11.426, "positions_angstrom": {"Ge": [[2.466, 0.563, 9.298], [1.064, 3.525, 9.966], [3.924, 0.557, 6.582], [8.284, 5.674, 4.939], [2.005, 4.33, 2.57], [2.419, 5.829, 8.579], [11.049, 2.402, 3.01], [4.579, 4.527, 7.072], [10.463, 5.495, 0.215], [1.791, 2.643, 5.017]], "O": [[8.631, 1.953, 11.42], [8.718, 8.814, 2.435], [2.854, 4.665, 7.323], [5.31, 5.812, 10.487], [7.963, 9.012, 7.292], [9.289, 4.42, 5.551], [2.269, 2.113, 10.355], [7.671, 6.549, 6.3], [1.736, 9.784, 4.373], [5.44, 4.156, 8.542], [2.653, 1.627, 6.093], [10.549, 9.311, 0.499], [4.175, 9.888, 0.976], [9.179, 6.692, 3.88], [11.192, 3.817, 10.995], [5.244, 4.94, 2.41], [10.027, 2.385, 6.742], [3.571, 10.347, 6.198], [9.209, 9.427, 9.6], [10.447, 0.161, 10.701], [0.886, 1.595, 3.93], [10.864, 1.646, 1.467], [6.397, 7.26, 8.505], [9.994, 7.503, 7.832], [5.26, 7.176, 3.911], [7.116, 4.677, 4.106], [1.887, 10.748, 1.856], [9.161, 4.439, 0.816], [7.588, 2.286, 5.685], [3.703, 1.084, 0.882], [5.749, 2.531, 3.752], [0.641, 2.811, 8.433], [4.961, 5.896, 6.113], [4.909, 8.39, 10.41], [0.697, 3.664, 5.914], [7.227, 6.648, 2.151], [2.779, 3.69, 4.013], [5.706, 8.356, 6.192], [1.156, 8.208, 2.346], [9.029, 11.213, 1.464], [2.541, 3.447, 1.152], [0.267, 4.034, 2.738], [10.619, 4.854, 7.805], [10.435, 10.085, 7.389], [3.925, 0.774, 8.36], [3.775, 6.906, 8.607], [0.348, 9.522, 9.528], [1.409, 9.164, 6.978], [2.299, 4.77, 9.97], [1.231, 0.1, 8.174], [4.921, 7.415, 1.415], [10.176, 6.193, 10.04], [4.652, 3.21, 10.942], [10.979, 10.165, 2.939], [9.777, 6.796, 1.26], [2.534, 10.899, 10.642], [7.106, 3.224, 1.718], [0.933, 6.674, 8.428], [3.197, 7.868, 5.49], [2.662, 7.749, 0.297], [2.467, 5.989, 2.414], [9.598, 2.316, 3.988], [5.033, 3.178, 6.144], [0.684, 6.065, 0.599], [5.458, 0.749, 5.784], [7.126, 3.893, 10.57]], "Si": [[3.05, 11.019, 0.771], [5.625, 4.257, 10.145], [6.014, 2.208, 5.322], [9.801, 9.844, 1.863], [4.723, 7.327, 5.411], [4.159, 8.368, 0.417], [2.452, 9.291, 5.736], [9.385, 9.0, 8.034], [9.099, 2.813, 5.462], [3.394, 2.51, 0.201], [11.175, 3.449, 7.217], [10.491, 9.958, 10.456], [0.522, 10.056, 7.989], [8.734, 7.186, 2.382], [5.136, 7.088, 9.49], [1.684, 7.02, 1.388], [6.318, 3.839, 2.97], [8.03, 3.402, 0.4], [6.942, 7.781, 7.057], [10.767, 6.285, 8.558], [5.657, 6.527, 2.494], [9.732, 0.928, 0.542], [1.109, 9.729, 2.881]]}}, "structure_relaxed_by_dft": {"cubic_cell_side_angstrom": 11.405, "positions_angstrom": {"Ge": [[2.461, 0.565, 9.285], [1.075, 3.527, 9.953], [3.926, 0.542, 6.573], [8.26, 5.655, 4.934], [2.013, 4.351, 2.569], [2.416, 5.822, 8.557], [11.043, 2.407, 2.99], [4.568, 4.499, 7.058], [10.456, 5.481, 0.226], [1.803, 2.641, 5.003]], "O": [[8.617, 1.96, 11.386], [8.684, 8.802, 2.425], [2.841, 4.639, 7.309], [5.274, 5.813, 10.474], [7.941, 9.0, 7.268], [9.276, 4.403, 5.531], [2.273, 2.117, 10.342], [7.644, 6.52, 6.299], [1.719, 9.771, 4.376], [5.439, 4.157, 8.53], [2.653, 1.614, 6.084], [10.525, 9.299, 0.508], [4.163, 9.881, 0.997], [9.149, 6.69, 3.882], [11.174, 3.81, 10.979], [5.22, 4.923, 2.393], [10.021, 2.365, 6.726], [3.559, 10.31, 6.202], [9.191, 9.404, 9.583], [10.437, 0.161, 10.67], [0.906, 1.592, 3.902], [10.862, 1.644, 1.447], [6.389, 7.242, 8.495], [9.965, 7.485, 7.817], [5.262, 7.157, 3.897], [7.079, 4.666, 4.109], [1.871, 10.748, 1.871], [9.162, 4.422, 0.846], [7.582, 2.266, 5.662], [3.694, 1.095, 0.9], [5.724, 2.514, 3.743], [0.66, 2.802, 8.418], [4.944, 5.86, 6.082], [4.901, 8.4, 10.384], [0.698, 3.658, 5.893], [7.217, 6.615, 2.133], [2.796, 3.702, 4.008], [5.679, 8.325, 6.183], [1.141, 8.21, 2.339], [9.006, 11.208, 1.449], [2.531, 3.465, 1.143], [0.27, 4.048, 2.726], [10.601, 4.835, 7.794], [10.415, 10.067, 7.375], [3.926, 0.774, 8.352], [3.767, 6.909, 8.575], [0.352, 9.49, 9.517], [1.401, 9.122, 6.972], [2.314, 4.771, 9.959], [1.229, 0.093, 8.156], [4.915, 7.409, 1.402], [10.154, 6.182, 10.032], [4.655, 3.204, 10.927], [10.936, 10.159, 2.95], [9.774, 6.783, 1.271], [2.523, 10.884, 10.637], [7.096, 3.217, 1.72], [0.926, 6.662, 8.413], [3.18, 7.838, 5.462], [2.654, 7.756, 0.287], [2.479, 6.012, 2.417], [9.59, 2.309, 3.964], [5.031, 3.137, 6.149], [0.7, 6.05, 0.599], [5.459, 0.714, 5.766], [7.123, 3.922, 10.562]], "Si": [[3.037, 11.01, 0.788], [5.615, 4.263, 10.133], [6.008, 2.176, 5.307], [9.767, 9.838, 1.864], [4.705, 7.296, 5.392], [4.153, 8.372, 0.412], [2.438, 9.259, 5.729], [9.361, 8.984, 8.013], [9.093, 2.792, 5.445], [3.392, 2.517, 0.21], [11.165, 3.434, 7.202], [10.476, 9.936, 10.439], [0.523, 10.026, 7.977], [8.716, 7.173, 2.377], [5.121, 7.09, 9.472], [1.683, 7.027, 1.383], [6.293, 3.824, 2.965], [8.022, 3.405, 0.405], [6.923, 7.764, 7.045], [10.74, 6.269, 8.546], [5.643, 6.51, 2.475], [9.721, 0.937, 0.524], [1.09, 9.727, 2.888]]}}, "run_times": ["melt and quench on the learned potential PET-MAD-S 1.6, 6 runs (99 to 102 atoms): 3,506 to 9,438 s each on 4 vCPUs (AMD EPYC, Intel Xeon).", "r²SCAN+rVV10 relaxation in VASP, 6 runs (99 to 102 atoms): 365 to 1,252 s each on 16 vCPUs (AMD EPYC, Intel Xeon).", "r²SCAN response to a field in VASP, 4 runs (99 to 102 atoms): 1,110 to 1,811 s each on 16 vCPUs (AMD EPYC, Intel Xeon).", "r²SCAN response to a field in VASP (again, by damped steps, as the Born charges had missed their sum rule), 3 runs (99 to 102 atoms): 1,234 to 3,696 s each on 16 vCPUs (AMD EPYC).", "r²SCAN+rVV10 force constants in VASP, 4 runs (99 to 102 atoms): 768 to 1,314 s each on 16 vCPUs (AMD EPYC, Intel Xeon).", "r²SCAN+rVV10 elastic constants in VASP, 6 runs (99 to 102 atoms): 1,489 to 3,454 s each on 16 vCPUs (AMD EPYC, Intel Xeon).", "HSE06 levels in VASP, 4 runs (99 to 102 atoms): 189 to 420 s each on 16 vCPUs (AMD EPYC, Intel Xeon).", "r²SCAN optical spectrum in VASP, 4 runs (99 to 102 atoms): 503 to 1,404 s each on 16 vCPUs (AMD EPYC, Intel Xeon)."]}